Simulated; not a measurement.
{"formula": "Mn2Sn", "space_group": "Pnma", "property": "Bader charges", "method": {"name": "r²SCAN, with Bader's analysis of the density", "program": "our DFT code", "known_error": "In our tests on over 100 crystals, our DFT code's and VASP's mean charges of an element differed by 0.01 e in the median, and by about 0.3 e at most, in perchlorates, where our DFT code's match a calculation with all the electrons."}, "notes": ["A Bader charge is not an oxidation state: in a salt it's usually smaller, and in an alloy it also counts how the atoms share the space.", "Our own script averages the atoms' charges, and gives any maximum of the density on a bond between two like atoms of a non-metal or metalloid to those atoms.", "Electrons between the atoms, as in an electride, count as an atom's unless the density has a maximum there.", "The values leave out spin–orbit coupling.", "The remaining notes are on the crystal's structure and ground state.", "A non-collinear magnetic order, of which none was calculated, may be lower.", "r²SCAN can give a metal moments that are too large, or that the real one lacks, and can choose the wrong order.", "r²SCAN's large moments on Mn made several metals' volumes over 5% too large in our tests."], "caution": "The crystal's structure or ground state is in some doubt; see the notes after the results.", "structure": {"cell": {"a": 5.761, "b": 4.146, "c": 8.657}, "sites": [["Mn", "4c", 0.0954, 0.25, 0.2417], ["Mn", "4c", 0.139, 0.25, 0.5712], ["Sn", "4c", 0.1581, 0.25, 0.898]], "relaxed_in": "r²SCAN", "starting_structure": "a calculated one from the Open Quantum Materials Database"}, "values": {"mean_charges_e": {"Mn": 0.3, "Sn": -0.61}, "mean_basin_volumes_Å3": {"Mn": 14.3, "Sn": 23.0}}, "ground_state": {"method": "r²SCAN", "program": "our DFT code", "energy_above_hull_meV_per_atom": 47, "magnetic_order": "antiferromagnetic"}, "notes_on_the_results": {"notes": ["The remaining notes are on the crystal's structure and ground state.", "In its magnetic order, a distortion shifts atoms by up to 0.03 Å, which is averaged out in the structure that is given."]}, "run_times": {"this_property": ["Our DFT code, r²SCAN single point with Bader charges (24 atoms, 216 k-points, spin-polarised): 1.7 min on 16 vCPUs (AMD EPYC)."]}}